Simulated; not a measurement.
{"formula": "Sc5Ga3", "space_group": "C2/m", "property": "magnetic ordering temperature, exchange couplings and magnons", "method": {"name": "r²SCAN linear response, with a classical Monte Carlo", "program": "The DFT code and UppASD 6.0.2"}, "notes": ["The spins are turned slightly, with all the electrons free to relax, and the energy is mapped on E = −Σ J e·e over pairs of unit vectors, so a positive J favours parallel spins.", "The model leaves out anisotropy, which can hold a collinear order against a small gain.", "The Curie–Weiss temperature is much rougher than an ordering temperature, and can have the wrong sign where couplings compete.", "A coupling's neighbours are the number of such pairs that an atom of its first site has, on average.", "An element's sites are numbered as they come in the structure."], "caution": "Some of these results are doubtful; see the notes after them.", "values": {"curie_temperature_K": null, "mean_field_temperature_K": null, "curie_weiss_temperature_K": 4.4, "model_keeps_the_order": false, "magnon_bandwidth_meV": null, "mean_spins_with_what_they_induce_μB": {"Sc2": 0.04, "Sc3": 0.13, "Sc4": 0.07}, "chief_couplings": [{"pair": "Sc2–Sc4", "distance_Å": 3.32, "neighbours": 2, "J_meV": 0.03}, {"pair": "Sc2–Sc4", "distance_Å": 3.47, "neighbours": 2, "J_meV": 0.05}, {"pair": "Sc3–Sc4", "distance_Å": 3.33, "neighbours": 2, "J_meV": 0.17}, {"pair": "Sc3–Sc4", "distance_Å": 3.49, "neighbours": 2, "J_meV": -0.05}, {"pair": "Sc4–Sc4", "distance_Å": 3.35, "neighbours": 1, "J_meV": 0.25}, {"pair": "Sc4–Sc4", "distance_Å": 3.46, "neighbours": 1, "J_meV": -0.13}, {"pair": "Sc4–Sc4", "distance_Å": 4.81, "neighbours": 1, "J_meV": -0.19}, {"pair": "Sc2–Sc3", "distance_Å": 3.64, "neighbours": 2, "J_meV": 0.06}, {"pair": "Sc3–Sc3", "distance_Å": 4.64, "neighbours": 1, "J_meV": -0.25}]}, "structure": {"cell": {"a": 8.053, "b": 13.935, "c": 5.958, "beta": 91.52}, "sites": [["Sc", "4g", 0, 0.1499, 0], ["Sc", "4h", 0, 0.1825, 0.5], ["Sc", "4i", 0.2667, 0, 0.2634], ["Sc", "8j", 0.1236, 0.3798, 0.2415], ["Ga", "4i", 0.0943, 0, 0.6961], ["Ga", "8j", 0.2, 0.2989, 0.783]], "relaxed_in": "r²SCAN", "starting_structure": "a calculated one from the Materials Project"}, "ground_state": {"method": "r²SCAN", "program": "dft", "energy_above_hull_meV_per_atom": 9, "magnetic_order": "ferromagnetic", "kind_of_order_is_decided_in_this_method": false}, "notes_on_the_results": {"notes": ["No d or f shell in it has a moment of over 0.25 μB, so the model takes the atoms with the largest moments for its spins. Such moments needn't act as rigid spins, so its temperatures may be far off.", "In this calculation it is a metal.", "All of one atom's couplings add up to: Sc2 +0.51, Sc3 +1.69, Sc4 +0.79 meV. The model fades them out between 12 and 24 Å, and each sum is of the faded ones, though the chief couplings are given whole. Couplings that aren't listed change these sums markedly.", "Cooled in UppASD, the model ends in a spiral or canted state, 0.25 meV per spin below this order. That gain is 34.3% of the cooled state's energy. In that state the Sc4–Sc4 pairs at 3.46 Å that are parallel in this order have a mean cosine of −0.98, and the Sc4–Sc4 pairs at 4.81 Å that are parallel in this order have a mean cosine of −0.98.", "In a classical Monte Carlo (UppASD) the cooled state orders at 6.2 K, against 7.4 K in mean field. Since that state isn't the collinear order that was calculated, neither of its temperatures is given as a value. Couplings from small turns may not hold so far from the calculated order, so they suggest only that turning some spins would lower it. Moments this small change their size as they turn, which the model leaves out, so the temperatures may be wrong by a factor of two or more.", "The response is on a k-mesh of 288 points, with a smearing of 0.1 eV.", "A metal's distant couplings converge slowly. In our test on 142 metals of up to 16 atoms, by the force theorem, a k-mesh 1.5 times as fine, with the couplings faded out by 36 Å, changed the mean-field temperature by a median 1%. It changed those stiffnesses and magnon speeds that we would give as values by a median 3%, and one in ten by over 14%, and it reversed the order's stability against small turns in 9 of the metals.", "The remaining notes are on the crystal's structure and ground state.", "DFT often gives a metal weak moments that the real one lacks, so this one's may not be real."]}, "run_times": {"this_property": ["r²SCAN single point (16 atoms, 48 k-points, spin-polarised, light settings): 31 s on 4 vCPUs (AMD EPYC).", "r²SCAN single point with exchange couplings (16 atoms, 288 k-points, spin-polarised): 81 min on 16 vCPUs (Intel Xeon).", "UppASD, classical Heisenberg Monte Carlo temperature scan with the model's ground state (8 spins and 5,461 couplings per cell, supercells of some thousands of spins): 9.0 min on 2 vCPUs (AMD EPYC).", "Together these used 22 vCPU-hours."]}}